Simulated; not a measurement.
{"formula": "AcPt2Si2", "space_group": "P4/nmm", "property": "relaxed structure and formation energy", "method": {"name": "r²SCAN", "program": "our DFT code", "known_error": "On alloys and other crystals with few anions or none in our tests, it missed measured formation enthalpies by 0.05 eV per atom and volumes by 1.5% on average."}, "notes": ["A learned potential took the relaxation's first steps, and DFT finished it. No distortion of lower symmetry was looked for, except any that an order of spins or orbitals brings, so the crystal may be unstable against one.", "The values with spin–orbit coupling rest on a further run, with no atom moved. All the others leave it out. In our tests on six compounds, our DFT code and VASP differed by 0.01 eV per atom on average in the coupling's effect on the formation energy.", "The hull is built from a list of measured and predicted phases of these elements, in the same method. Most of those were relaxed by a learned potential and then loosely by DFT, which in a few left the potential's cell as it was.", "In our tests the cohesive energies of 22 transition metals missed by 0.4 eV per atom on average, and a compound carries its elements' errors in proportion.", "The states at the Fermi level are averaged over about 0.1 eV.", "A label such as Pt1 counts that element's sites, in the structure's order.", "The formation energy is relative to fcc Ac, fcc Pt and diamond Si.", "Actinium has no stable isotope, so this crystal is radioactive."], "structure": {"origin_choice": 2, "cell": {"a": 4.38, "c": 10.011}, "sites": [["Ac", "2c", 0.25, 0.25, 0.2555], ["Pt", "2a", 0.75, 0.25, 0], ["Pt", "2c", 0.25, 0.25, 0.6174], ["Si", "2b", 0.75, 0.25, 0.5], ["Si", "2c", 0.25, 0.25, 0.8755]], "relaxed_in": "r²SCAN", "before_relaxation": {"source": "a calculated one from the Alexandria database", "space_group": "P4/nmm", "origin_choice": 2, "cell": {"a": 4.396, "c": 10.011}, "sites": [["Ac", "2c", 0.25, 0.25, 0.2542], ["Pt", "2a", 0.75, 0.25, 0], ["Pt", "2c", 0.25, 0.25, 0.6186], ["Si", "2b", 0.75, 0.25, 0.5], ["Si", "2c", 0.25, 0.25, 0.8741]]}}, "values": {"formation_energy_eV_per_atom": -1.109, "energy_above_hull_meV_per_atom": 0, "cohesive_energy_eV_per_atom": 5.95, "band_gap_eV": 0.0, "states_at_fermi_level_per_eV_per_atom": 0.51, "unenhanced_sommerfeld_coefficient_mJ_per_K2_per_mol_of_atoms": 1.19, "density_g_per_cm3": 11.64, "volume_Å3_per_atom": 19.21, "magnetic_order": "none", "formation_energy_with_spin_orbit_eV_per_atom": -1.097, "band_gap_with_spin_orbit_eV": 0.0, "states_at_fermi_level_with_spin_orbit_per_eV_per_atom": 0.5, "dimensions_of_bonding": 3, "is_polar": false, "nearest_neighbours_Å": {"Pt–Si": 2.49, "Ac–Si": 3.28}, "neighbours": {"Ac": "8 Si (4 at 3.28 and 4 at 3.36 Å) and 8 Pt (4 at 3.35 and 4 at 3.37 Å) [1 more Si at 3.80 Å]", "Pt1": "4 Si at 2.52 Å, 4 Pt at 3.10 Å and 4 Ac at 3.37 Å", "Pt2": "5 Si (4 at 2.49 and 1 at 2.58 Å) and 4 Ac at 3.35 Å", "Si1": "4 Pt at 2.49 Å, 4 Si at 3.10 Å and 4 Ac at 3.28 Å", "Si2": "5 Pt (4 at 2.52 and 1 at 2.58 Å) and 4 Ac at 3.36 Å [1 more Ac at 3.80 Å]"}, "lowest_mixture_of_other_formulas": [{"formula": "Ac2Pt3Si5", "space_group": "Ibam", "share_of_atoms": 0.576, "formation_energy_eV_per_atom": -0.976, "structure_is_by_analogy": true}, {"formula": "AcPt2Si", "space_group": "Cmcm", "share_of_atoms": 0.298, "formation_energy_eV_per_atom": -1.198, "structure_is_from": "our own calculations"}, {"formula": "Ac3Pt23Si11", "space_group": "Fm-3m", "share_of_atoms": 0.125, "formation_energy_eV_per_atom": -0.988, "structure_is_by_analogy": true}], "energy_above_that_mixture_meV_per_atom": -65}, "notes_on_the_results": {"notes": ["Learned potentials relaxed some other structures of this formula and put them higher, and DFT didn't calculate them. The nearest is in space group I4/mmm, and is estimated to lie about 100 meV per atom higher.", "The relaxed crystal is itself among the listed phases, one built by analogy with a form of LaPt₂Si₂.", "No lower state came from starting with parallel or opposed spins."]}, "run_times": {"relaxation_and_ground_state": ["The learned potential PET-MAD, first guess at the structure, which DFT may not use (10 atoms): 13 s on 4 vCPUs (AMD EPYC).", "Our DFT code, r²SCAN single point, 9 runs (10 atoms): from 21 s (196 k-points, light settings) to 97 s (192 k-points, spin-polarised, light settings) on 4 vCPUs (Intel Xeon), summing to 7.0 min.", "Our DFT code, r²SCAN single point, 3 runs (20 atoms, spin-polarised, light settings): from 14 s (100 k-points) to 44 s (96 k-points) on 16 vCPUs, summing to 82 s.", "Our DFT code, r²SCAN relaxation (10 atoms, 196 k-points, 7 steps): 2.5 min on 4 vCPUs (Intel Xeon).", "Our DFT code, r²SCAN single point with band energies (10 atoms, 256 k-points, bands at 126 k-points): 17 s on 16 vCPUs (Intel Xeon).", "Our DFT code, r²SCAN single point with density of states (10 atoms, 147 k-points, 1,176-point k-mesh for the density of states): 12 s on 16 vCPUs (Intel Xeon).", "Our DFT code, r²SCAN+SOC single point with density of states (10 atoms, 147 k-points, 1,176-point k-mesh for the density of states): 3.7 min on 16 vCPUs (Intel Xeon).", "Together these used 2.1 vCPU-hours."]}}